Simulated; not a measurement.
{"formula": "MnS", "space_group": "F-43m", "property": "the electronic and static permittivities, Born charges and optical vibrations at Γ", "method": {"name": "the dielectric response, starting from the crystal as relaxed in PBE", "program": "our DFT code", "run_in": "PBE", "as_run": ["Our DFT code calculated the response to a field and the vibrations at Γ by perturbation theory in PBE, for the relaxed crystal, in its magnetic order and averaged over that order's domains."], "by_quantity": ["birefringence: PBE, of the electrons alone, at long wavelengths; in size", "refractive index: PBE, of the electrons alone, at long wavelengths"], "in_general": "Perturbation theory gives the electronic permittivity and, except in most magnets, the Born charges. Where it can't take the ground state's functional, another stands in. Harmonic vibrations give the ions' part. Against measurements, r²SCAN's electronic permittivity was typically 5% off (HSE06's 2%), at worst 31% high or 66% low, and the top frequency 3%. Across 120 crystals, r²SCAN's static permittivity was typically 4% off below 20, and 21% above. Our DFT code gives the electrons' response and force constants. A repeat uses VASP. Our own scripts take slopes where runs give only forces or Berry phases, impose symmetry and sum rules, find the modes, and apply Gonze and Lee's formulas.", "caveats": ["In our tests r²SCAN's ε∞ was 7% above measurement in GaAs, but 29% in Cu₂O, whose band edge has d states."]}, "notes": ["Our DFT code calculated the response to a field and the vibrations at Γ by perturbation theory in PBE, for the relaxed crystal, in its magnetic order and averaged over that order's domains."], "caution": "Some of these results are doubtful; see the notes after them.", "structure": {"cell": {"a": 5.476}, "sites": [["Mn", "4a", 0, 0, 0], ["S", "4c", 0.25, 0.25, 0.25]], "relaxed_in": "PBE", "starting_structure": "a measured one from the Crystallography Open Database"}, "values": {"electronic_permittivity": 9.5, "static_permittivity": 12.1, "refractive_index": 3.083, "birefringence": 0, "lowest_optical_vibration_at_Γ_in_cm⁻¹": 284, "highest_vibration_at_Γ_without_the_longitudinal_shift_in_cm⁻¹": 284, "highest_vibration_at_Γ_with_the_longitudinal_shift_in_cm⁻¹": 321}, "notes_on_the_results": {"notes": ["Electronic permittivity ε∞, with the ions held: 9.50. Well below the gap and above the vibrations, the mean gives a refractive index of 3.083. In PBE, whose gaps are usually too narrow, the least direct gap is only 1.30 eV, so the index and the figures that follow from it may be too large. In our tests r²SCAN's ε∞ was 7% above measurement in GaAs, but 29% in Cu₂O, whose band edge has d states.", "Born charges in e, as means over directions: Mn +1.88, S −1.88.", "Static permittivity, with the ions free and the cell held: 12.1. The ions' part comes from the vibration at 284 cm⁻¹, whose kinetic energy is 63% S and 37% Mn.", "Optical vibrations at Γ, without the longitudinal shift, in cm⁻¹: 284* (×3). Those marked * are infrared-active. With the field that a long polar wave brings, the highest frequency in any direction is 321 cm⁻¹."], "on_the_method": {"caveats": ["In PBE, whose gaps are usually too narrow, the least direct gap is only 1.30 eV, so the index and the figures that follow from it may be too large."]}}, "run_times": {"this_calculation": ["Our DFT code, PBE DFPT Γ-point phonons, permittivity and Born charges with their ground state (8 atoms, 147 k-points, 256-point k-mesh for the field's response in a reduced basis, spin-polarised): 3.5 min on 16 vCPUs (AMD EPYC)."]}}